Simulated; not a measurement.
{"formula": "K2LaPuO6", "space_group": "Fm-3m", "property": "refractive index and optical absorption", "method": {"name": "r²SCAN by independent particles, moved to HSE06's gap, without excitons, local fields, phonons or spin–orbit coupling", "program": "dft", "known_error": "We have no test on magnets, and in our tests on 54 other crystals with direct gaps over 1.2 eV, it missed the refractive index measured below the gap by 3% on average."}, "notes": ["Spin–orbit coupling, which is left out, splits a partly filled f shell, and may change the gap and this spectrum markedly.", "The onsets share the error of HSE06's gap. We have no test on such magnets, and in our tests on four magnetic dioxides of actinides HSE06 missed the measured gap by 0.3 eV on average.", "The remaining notes are on the crystal's structure and ground state.", "A partly filled 5f shell has several states in r²SCAN, and a calculation can end in one that is up to 0.1 eV per atom above the lowest, with another gap and another ranking of the magnetic orders.", "r²SCAN puts the filled 5f levels of plutonium too high and the empty ones too low, so the real gap may be much wider than r²SCAN's, as it was by 1.5 to 2 eV in our tests of three dioxides.", "With spin–orbit coupling a gap in r²SCAN is usually too narrow, so it needn't be nearer the real one than the gap without.", "r²SCAN can choose the wrong magnetic order, or give one to a crystal that really has none."], "caution": "Some of these results are doubtful; see the notes after them.", "structure": {"cell": {"a": 8.748}, "sites": [["K", "8c", 0.25, 0.25, 0.25], ["La", "4a", 0, 0, 0], ["Pu", "4b", 0.5, 0.5, 0.5], ["O", "24e", 0.2713, 0, 0]], "relaxed_in": "r²SCAN", "starting_structure": "a calculated one from the Alexandria database"}, "values": {"refractive_index_at_long_wavelengths": 2.09, "electronic_permittivity": 4.35, "refractive_index_at_589_nm": 2.19, "abbe_number": 13, "onset_of_direct_absorption_at_1_per_μm_eV": 3.44, "onset_above_band_gap_eV": 0.1, "onset_of_direct_absorption_at_10_per_μm_eV": 3.55, "direct_absorption_at_589_nm_per_μm": 0, "efficiency_of_an_ideal_solar_cell_0.5_μm_thick_by_direct_absorption_percent": 1.5}, "ground_state": {"method": "r²SCAN", "program": "dft", "energy_above_hull_meV_per_atom": 0, "magnetic_order": "antiferromagnetic"}, "notes_on_the_results": {"notes": ["Every transition is moved up by 1.19 eV, which makes the least direct gap 3.36 eV, as in HSE06. That is also its band gap, to within 0.02 eV.", "The transition across r²SCAN's least direct gap is forbidden or nearly so: its Kane energy 2|p|²/m is under 0.01 eV. The first transition at that point whose mean Kane energy is 1 eV or more lies 2.37 eV higher.", "The polarisations' onsets lie close together: their spread, from where one reaches 1 per μm to where all do, is 0.01 eV.", "Up to 10 eV, the mean ε₂, smoothed by 0.1 eV, has 5 peaks, of which the lowest in energy and the most prominent are 5.7 at 3.8 eV, 3.3 at 4.7 eV, 7.7 at 6.1 eV and 3.9 at 8.7 eV.", "In a magnet one shift for all transitions is crude, and those within an ion's own shell, which colour many such crystals, are missing. With Pu, spin–orbit coupling could lower the edge by anything from almost nothing to about 1.2 eV, and no value from this spectrum is corrected for that. If p, d or f levels of Pu form a band edge, spin–orbit coupling mixes them, which can brighten a weak or forbidden transition, though not one that parity forbids. r²SCAN misplaces the f levels of La and Pu, so the transitions from or to them are unreliable.", "The order of its spins splits polarisations that the given structure makes alike, so the spread of the onsets is unsure, and the birefringence may owe something to that order.", "The remaining notes are on the crystal's structure and ground state.", "The ground state's moments on plutonium are the spins alone, without the orbital moments that spin–orbit coupling brings. The real moments on plutonium, and their order, may be quite different, or they may vanish."]}, "run_times": {"this_property": ["HSE06 single point with band energies, 2 runs (20 atoms, 25 k-points, bands at 3 k-points, spin-polarised): 5.3 to 5.8 min each on 16 vCPUs (Intel Xeon).", "PBEsol+U single point, 2 runs (20 atoms, 16 k-points, spin-polarised): 14 to 15 s each on 4 vCPUs (Intel Xeon).", "PBEsol+U search for the lowest filling of the orbitals (20 atoms, 16 k-points, spin-polarised, light settings): 60 s on 4 vCPUs (Intel Xeon).", "r²SCAN single point with independent-particle optics, 2 runs (20 atoms, 108 k-points, spin-polarised): 16 s (1 k-point for the optics, 79 empty bands) and 4.8 min (116 empty bands, k·p interpolation between the k-points) on 16 vCPUs (Intel Xeon).", "Together these used 4.4 vCPU-hours."]}}